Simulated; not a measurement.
{"formula": "Mg2AlTi3S8", "space_group": "R-3m", "property": "plasma frequency and Fermi velocity", "method": {"name": "r²SCAN", "program": "The DFT code and BoltzTraP2 26.3.1", "known_error": "In our tests on 28 metals, its plasma frequencies missed the measured ones by 13% in the median and were mostly too high, most of all in the magnets Fe and FeSn, at 1.7 and 2.6 times the measured."}, "notes": ["BoltzTraP2 interpolated the bands from 595 irreducible k-points. The sums over the Fermi surface are at 300 K, without spin–orbit coupling, averaged over magnetic domains. The plasma frequency is Drude's, unscreened. All electrons are taken to have one mean free path λ, which isn't calculated. Correlations that make electrons heavier are left out.", "These are the figures of the magnetic order that is given, and can change much with that order.", "The remaining notes are on the crystal's structure and ground state.", "Without a U, r²SCAN can turn an insulating sulfide or selenide with moments into a metal, as r²SCAN did GaV₄S₈ in our tests, though most such metals had no gap in HSE06 either.", "r²SCAN can give a metal moments that are too large, or that the real one lacks, and can choose the wrong order."], "caution": "Some of these results are doubtful; see the notes after them.", "structure": {"cell": {"a": 7.262, "c": 18.126}, "sites": [["Mg", "6c", 0, 0, 0.3749], ["Al", "3a", 0, 0, 0], ["Ti", "9d", 0.5, 0, 0.5], ["S", "6c", 0, 0, 0.241], ["S", "18h", 0.1513, 0.8487, 0.084]], "relaxed_in": "r²SCAN", "starting_structure": "a calculated one from the Alexandria database"}, "values": {"plasma_frequency_eV": 0.36, "rms_fermi_velocity_1e5_m_per_s": 0.79, "resistivity_times_mean_free_path_1e-16_ohm_m2": 327, "lowest_plasma_frequency_eV": 0.27, "highest_plasma_frequency_eV": 0.4, "resistivity_times_mean_free_path_along_best_axis_1e-16_ohm_m2": 274, "resistivity_times_mean_free_path_along_worst_axis_1e-16_ohm_m2": 531, "spin_polarisation_of_current_percent": 100}, "ground_state": {"method": "r²SCAN", "program": "dft", "energy_above_hull_meV_per_atom": 69, "magnetic_order": "ferromagnetic", "kind_of_order_is_decided_in_this_method": false}, "notes_on_the_results": {"notes": ["The plasma frequency is 0.40 eV in the ab plane and 0.27 along c, with a root mean square of 0.36.", "The resistivity times λ is 274 × 10⁻¹⁶ Ω m² in the ab plane and 531 along c, with a harmonic mean of 327.", "The mean plasma frequency is 0.36 eV for the majority spin and 0.00 eV for the minority spin, which add in squares. In these sums the two spins have 0.16 and 0.00 states per eV and atom. With one relaxation time, the current's spin polarisation is 100%, in favour of the majority spin.", "In this method it has few carriers, whose number rests on a slight overlap of the bands, so these figures are only rough.", "The remaining notes are on the crystal's structure and ground state.", "The magnetic order is undecided, since an order that lay near or below parallel spins in rougher runs has no final run on this structure.", "A distortion to a lower symmetry strains the crystal by up to 0.5% and shifts atoms by up to 0.02 Å, which is averaged out in the structure that is given."]}, "run_times": {"this_property": ["r²SCAN single point with band energies, 5 runs (14 atoms, 7×7×7 k-mesh, spin-polarised): from 48 s (bands at 205 k-points) to 4.2 min (bands at 595 k-points) on 16 vCPUs, summing to 8.8 min.", "BoltzTraP2, band interpolation and Boltzmann transport, 3 runs (14 atoms, 9 bands): from 4 s (86 irreducible k-points) to 8 s (595 irreducible k-points) on 4 vCPUs (Intel Xeon), summing to 16 s.", "Together these used 2.4 vCPU-hours."]}}